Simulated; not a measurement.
{"guest": "I", "face": "tetragonal WSi₂(112)", "about": "I in place of Si, from the face inwards. That bears on whether it gathers at the face of a growing film of WSi2, or is buried in it. The face was cut from the crystal with a = 3.23, c = 7.86 Å, with Si outermost. Its outer atoms shift off their symmetric places, in patterns that lie within 0.02 eV a cell of one another.", "method": "Plane-wave PAW DFT in VASP 6.6.1, with its usual datasets at 450 eV. rev-vdW-DF2 made the structures, from the proposals of the learned potential PET-MAD. RPBE, BEEF-vdW and r²SCAN+rVV10 are single points on those, with all lengths scaled to each one's own lattice. The face is an ideal one, in a small cell with no other defect, and energies are electronic unless they say otherwise. The slab is W20Si48, 10.4 Å thick with its lowest 20 atoms held, in a cell of 0.83 nm² by 24 Å. Its k-mesh is 3×2 shifted for structures and 4×4 shifted for energies, which are extrapolated from a Gaussian smearing of 0.2 eV, and have a dipole correction. The slab's runs have no spin, and each state was tested for a magnet from one start in rev-vdW-DF2. Against rev-vdW-DF2's, lengths are +0.5% in RPBE, +0.0% in BEEF-vdW, -0.6% in r²SCAN+rVV10. The guest is counted from HI less ½ H2, in the gas, and the atom that it replaces from solid Si, which needn't be in equilibrium with this compound.", "search": "One Si atom was replaced in each of 4 of its planes. At each site, PET-MAD relaxed 32 starts up to 1.5 Å off the site, and DFT the lowest one or two that stayed within 2.4 Å of it and left the other atoms on theirs. Any structure in which whole planes of the film had slid was set aside, even if lower, since these values are for the unfaulted film. The guest may be lower between the atoms, on top of the face, or where a neighbour has filled the site, none of which is sought here, and nor is any barrier.", "known_errors": ["Our check against measurements, mostly quoted ones, had only lone atoms in pure metals, with no halogen and only two on a lattice site. It added the interstitials' zero-point energies. For the deepest H's energy against the enthalpy of solution in the bulk, in 14 cases (H), rev-vdW-DF2 was off by a mean 0.11 eV (24% of their mean size), and by 21% in the changes between them, which met our mark. The first figure is 42% in RPBE, 52% in BEEF-vdW and 23% in r²SCAN+rVV10. For the face's state against the deepest, beside the enthalpy of segregation, in 15 cases (C, S, Si and H), rev-vdW-DF2 was off by a mean 0.29 eV (23% of their mean size), and by 56% in the changes between them, which missed our mark. The first figure is 25% in RPBE, 25% in BEEF-vdW and 30% in r²SCAN+rVV10. Those on a lattice site were off by 0.70 eV (50%) and 0.75 eV (79%), against measurements that we had marked beforehand as weak.", "In random samples, the differences between a case's states and tops moved by a mean 0.01 eV (1% of their mean size) and at most 0.10 eV, in 174 cases, with two more k-points each way in rev-vdW-DF2. Lone atoms' formation energies then moved by a mean 0.01 eV (1% of their mean size) and at most 0.14 eV, in 171 cases. The Bader charges' grid wasn't tested.", "Our DFT code, a second code with its own datasets, differed on the energies between states and tops by a mean 0.02 eV (1% of their mean size) and at most 0.14 eV, in 122 cases, and in r²SCAN+rVV10 by a mean 0.02 eV (1% of their mean size) and at most 0.15 eV, in 122 cases. It didn't repeat the formation energies.", "On lattice sites, a larger slab moved those differences in rev-vdW-DF2 by a mean 0.11 eV (13% of their mean size) and at most 0.53 eV, in 18 cases, and the formation energies by a mean 0.09 eV (5% of their mean size) and at most 0.59 eV, in 20 cases.", "Between the atoms, a larger slab moved those differences in rev-vdW-DF2 by a mean 0.08 eV (4% of their mean size) and at most 0.37 eV, in 9 cases, and the formation energies by a mean 0.05 eV (4% of their mean size) and at most 0.20 eV, in 9 cases.", "With three times the starts, on the same potential, 1 of 119 states and 1 of 15 tops were new or over 0.05 eV lower."], "sites": [{"site_under_the_outermost_atoms_Å": 0.0, "the_guest_lies": "beside or over the vacancy, rather than in it", "formation_energy_eV": {"rev-vdW-DF2": -0.9, "RPBE": -0.31, "BEEF-vdW": -0.73, "r²SCAN+rVV10": -0.77, "range": "0.59 eV, 87% of their mean size", "signs": "agree"}, "energy_over_that_at_4.4_Å_eV": {"rev-vdW-DF2": -4.92, "RPBE": -5.14, "BEEF-vdW": -5.23, "r²SCAN+rVV10": -5.35, "range": "0.43 eV, 8% of their mean size", "signs": "agree"}, "in_rev-vdW-DF2": {"move_off_the_site_Å": 1.78, "height_over_the_clean_face's_outermost_atoms_Å": 1.37, "nearest_neighbours_Å": {"W": [2.8]}, "bader_charge_e": -0.38, "largest_move_of_a_film_atom_Å": 0.31, "it_and_its_neighbours_Å": "I 0.00 0.00 1.37; W -0.01 -1.13 -1.18"}}, {"site_under_the_outermost_atoms_Å": 0.5, "the_guest_lies": "beside or over the vacancy, rather than in it", "formation_energy_eV": {"rev-vdW-DF2": -0.72, "RPBE": -0.16, "BEEF-vdW": -0.55, "r²SCAN+rVV10": -0.72, "range": "0.56 eV, 104% of their mean size", "signs": "agree"}, "energy_over_that_at_4.4_Å_eV": {"rev-vdW-DF2": -4.74, "RPBE": -4.99, "BEEF-vdW": -5.05, "r²SCAN+rVV10": -5.29, "range": "0.55 eV, 11% of their mean size", "signs": "agree"}, "in_rev-vdW-DF2": {"move_off_the_site_Å": 1.99, "height_over_the_clean_face's_outermost_atoms_Å": 1.18, "nearest_neighbours_Å": {"Si": [2.63], "W": [2.88]}, "bader_charge_e": -0.36, "largest_move_of_a_film_atom_Å": 0.55, "it_and_its_neighbours_Å": "I 0.00 0.00 1.18; Si -1.79 -1.54 0.03; W -1.29 0.99 -1.20"}}, {"site_under_the_outermost_atoms_Å": 2.5, "outcome": "No minimum was found with the guest on that site. DFT's starts ended 3 with one of the film's atoms moved by over 1.5 Å."}, {"site_under_the_outermost_atoms_Å": 4.4, "the_guest_lies": "in the site", "formation_energy_eV": {"rev-vdW-DF2": 4.02, "RPBE": 4.83, "BEEF-vdW": 4.5, "r²SCAN+rVV10": 4.57, "range": "0.81 eV, 18% of their mean size", "signs": "agree"}, "in_rev-vdW-DF2": {"move_off_the_site_Å": 0.1, "height_over_the_clean_face's_outermost_atoms_Å": -4.31, "nearest_neighbours_Å": {"W": [2.61, 2.65, 2.7, 2.7, 2.72], "Si": [2.75, 2.76, 2.8, 2.81, 3.07]}, "bader_charge_e": -0.3, "largest_move_of_a_film_atom_Å": 0.37, "it_and_its_neighbours_Å": "I 0.00 0.00 -4.31; W 0.00 2.31 -3.09; W 0.00 -2.34 -3.08; W 2.31 1.17 -5.08; W -2.31 1.17 -5.08; W 0.00 0.03 -7.04; Si -2.41 -1.18 -3.70; Si 2.41 -1.18 -3.69; Si 0.00 2.38 -5.80; Si 0.00 -2.37 -5.82; Si 0.00 0.09 -1.25"}}], "run_times": ["rev-vdW-DF2 single points on a crystal at several volumes in VASP, 2 runs (2 to 3 atoms): 327 to 395 s each on 16 vCPUs (AMD EPYC, Intel Xeon).", "RPBE single points on a crystal at several volumes in VASP, 2 runs (2 to 3 atoms): 23 to 76 s each on 16 vCPUs (AMD EPYC, Intel Xeon).", "BEEF-vdW single points on a crystal at several volumes in VASP, 2 runs (2 to 3 atoms): 395 to 552 s each on 16 vCPUs (AMD EPYC).", "r²SCAN+rVV10 single points on a crystal at several volumes in VASP, 2 runs (2 to 3 atoms): 250 to 367 s each on 16 vCPUs (AMD EPYC).", "a search with the learned potential PET-MAD, 5 runs (68 atoms): 78 to 118 s each on 16 vCPUs (AMD EPYC).", "rev-vdW-DF2 relaxation of a slab in VASP, with the learned potential PET-MAD choosing the steps, 10 runs (68 atoms): 494 to 1,977 s each on 16 vCPUs (AMD EPYC, Intel Xeon).", "rev-vdW-DF2 single point on a slab in VASP, with Bader's charges by critic2, 4 runs (68 atoms): 570 to 648 s each on 16 vCPUs (AMD EPYC).", "RPBE, BEEF-vdW and r²SCAN+rVV10 single points on a slab in VASP, 4 runs (68 atoms): 3,111 to 3,672 s each on 16 vCPUs (AMD EPYC, Intel Xeon).", "rev-vdW-DF2 test for spin in VASP, 4 runs (68 atoms): 1,015 to 2,906 s each on 16 vCPUs (AMD EPYC).", "rev-vdW-DF2 relaxation of a molecule, and its single points in four functionals, in VASP, 2 runs (2 atoms): 132 to 291 s each on 16 vCPUs (AMD EPYC, Intel Xeon)."]}